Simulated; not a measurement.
{"formula": "CaBi6V4O20", "space_group": "P-1", "property": "band gap", "method": {"name": "HSE06, without phonons or spin–orbit coupling, but for the values that name the coupling", "program": "dft", "known_error": "In our tests on 25 oxides of early transition metals to which it gave 2 to 4 eV, HSE06 missed the measured gap, mostly an edge of absorption, by 0.4 eV on average, and was usually too wide."}, "notes": ["HSE06's band edges were sought on its k-mesh, at points where the ground state's bands lie at or near their edges, and where its own levels pointed to a narrower gap. So a place that symmetry doesn't fix is usually taken from those bands, and is only rough.", "The change that spin–orbit coupling makes to the gap is from HSE06 made self-consistent with it.", "HSE06's band edges weren't searched for again with the coupling, so its gap with that may really be narrower.", "Coordinates of k are in the reciprocal axes of the conventional cell."], "caution": "The crystal's structure or ground state is in some doubt; see the notes after the results.", "structure": {"cell": {"a": 7.069, "b": 7.882, "c": 9.441, "alpha": 106.35, "beta": 94.35, "gamma": 112.91}, "sites": [["Ca", "1a", 0, 0, 0], ["Bi", "2i", 0.1975, 0.7113, 0.6714], ["Bi", "2i", 0.3491, 0.1334, 0.5214], ["Bi", "2i", 0.4205, 0.7896, 0.0699], ["V", "2i", 0.0553, 0.2704, 0.7635], ["V", "2i", 0.3363, 0.3845, 0.2543], ["O", "2i", 0.0611, 0.8052, 0.4214], ["O", "2i", 0.0961, 0.2243, 0.2652], ["O", "2i", 0.1181, 0.8355, 0.1341], ["O", "2i", 0.1653, 0.5232, 0.8351], ["O", "2i", 0.2462, 0.1882, 0.7595], ["O", "2i", 0.3366, 0.9094, 0.8939], ["O", "2i", 0.3449, 0.2925, 0.0697], ["O", "2i", 0.3565, 0.6188, 0.3082], ["O", "2i", 0.4488, 0.9651, 0.6286], ["O", "2i", 0.4675, 0.6226, 0.6332]], "relaxed_in": "r²SCAN", "starting_structure": "a calculated one from the Materials Cloud three-dimensional crystals database, as copied in the data set Massive Atomic Diversity"}, "values": {"band_gap_eV": 3.98, "gap_type": "indirect", "valence_top_at": "zone-boundary point k = (0, 0.5, 0)", "conduction_bottom_at": "near k = (0.14, 0.07, −0.48)", "least_direct_gap_eV": 4.09, "least_direct_gap_at": "near k = (0.23, 0.09, −0.35)", "band_gap_with_spin_orbit_eV": 3.77, "least_direct_gap_with_spin_orbit_eV": 3.83}, "ground_state": {"method": "r²SCAN", "program": "dft", "energy_above_hull_meV_per_atom": 0, "band_gap_eV": 3.1, "band_gap_with_spin_orbit_eV": 2.94, "magnetic_order": "none"}, "notes_on_the_results": {"notes": ["The remaining notes are on the crystal's structure and ground state.", "The ground state's band edges weren't searched for again with spin–orbit coupling, so its gap with that may be too wide."]}, "run_times": {"this_property": ["HSE06 single point with band energies, 2 runs (31 atoms): 35 s (12 k-points, bands at 3 k-points) and 59 s (18 k-points, bands at 4 k-points) on 16 vCPUs (AMD EPYC).", "HSE06+SOC single point with band energies (31 atoms, 12 k-points, bands at 3 k-points): 2.9 min on 32 vCPUs (AMD EPYC).", "Together these used 2.0 vCPU-hours."]}}